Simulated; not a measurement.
{"formula": "La2W3O12", "space_group": "C2/c", "property": "surface energy and band edges", "of": {"face": "(1 1 0)", "termination": "O, with O at 0.09 Å and LaO at 0.26 Å beneath it as cut"}, "method": {"name": "r²SCAN on a slab", "program": "dft"}, "notes": ["The cut parts a slightly buckled plane of atoms, and a face that ends in the whole plane can have very different values.", "The cut breaks 9.8 La–O (2.51 to 2.59 Å) and 2.4 W–O (1.89 Å) bonds per nm², for the two new faces together.", "The slab is bare and stoichiometric. A learned potential (PET-OMat) chose its cut and starting positions, from which r²SCAN relaxed it.", "The values leave out spin–orbit coupling.", "The remaining notes are on the crystal's structure and ground state.", "In a wide-gap oxide of Ti, V, Nb, Ta, Mo or W, the gap in r²SCAN is typically 0 to 15% below the measured edge of absorption, by our tests."], "caution": "Some of these results are doubtful; see the notes after them.", "structure": {"cell": {"a": 7.902, "b": 11.846, "c": 11.717, "beta": 109.42}, "sites": [["La", "8f", 0.1816, 0.1264, 0.096], ["W", "4e", 0, 0.8819, 0.25], ["W", "8f", 0.1543, 0.3537, 0.5464], ["O", "8f", 0.0123, 0.0404, 0.8853], ["O", "8f", 0.0685, 0.3001, 0.9617], ["O", "8f", 0.1179, 0.2126, 0.4266], ["O", "8f", 0.1373, 0.4613, 0.4413], ["O", "8f", 0.1909, 0.2043, 0.7803], ["O", "8f", 0.219, 0.4223, 0.69]], "relaxed_in": "r²SCAN", "starting_structure": "a calculated one from the Materials Project", "slab": {"atoms": 68, "thickness_A": 12.6, "surface_cell": {"a": 7.12, "b": 11.72, "gamma": 100.6}}}, "values": {"surface_energy_J_per_m2": null, "ionisation_energy_eV": null, "electron_affinity_eV": null}, "ground_state": {"method": "r²SCAN", "program": "dft", "energy_above_hull_meV_per_atom": 0, "magnetic_order": "none"}, "notes_on_the_results": {"notes": ["More than 3.5 Å below the face, neighbouring atoms move 0.9 Å against each other as the slab relaxes, so it may no longer be a piece of this crystal. So its figures are unreliable, and none is given as a value."], "on_the_method": {"known_error": "None applies, since it gives no value."}}, "run_times": {"this_property": ["The learned potential PET-OMat, first guess at the structure, which DFT may not use (34 atoms): 9 s on 4 vCPUs (AMD EPYC).", "The learned potential PET-OMat, screening and relaxations of candidate slabs, 4 runs: from 4.3 min (at most 128 atoms, 1 face) to 23 min (at most 128 atoms, 12 faces) on 16 vCPUs, summing to 43 min.", "r²SCAN relaxation in a fixed cell, 6 runs (6 k-points, cell with vacuum): from 40 s (68 atoms, 7 steps) to 74 s (68 atoms, 12 steps) on 16 vCPUs (AMD EPYC), summing to 5.9 min.", "r²SCAN single point, 9 runs: from 11 s (34 atoms, 30 k-points) to 40 s (102 atoms, 6 k-points, cell with vacuum) on 16 vCPUs (AMD EPYC), summing to 3.3 min.", "r²SCAN single point, 2 runs (34 atoms, 24 k-points): 17 to 25 s each on 4 vCPUs (AMD EPYC).", "r²SCAN single point with band energies, 2 runs (102 atoms, 6 k-points, bands at 17 k-points, cell with vacuum): 86 to 96 s each on 16 vCPUs (AMD EPYC).", "r²SCAN single point with band energies (34 atoms, 12 k-points, bands at 1 k-point): 8 s on 4 vCPUs (AMD EPYC).", "HSE06 single point with band energies (34 atoms, 12 k-points, bands at 1 k-point): 33 s on 16 vCPUs (AMD EPYC).", "HSE06 single point (68 atoms, 4 k-points, cell with vacuum): 61 min on 16 vCPUs (AMD EPYC).", "HSE06 single point (68 atoms, 4 k-points, cell with vacuum): 58 min on 32 vCPUs (AMD EPYC).", "Together these used 62 vCPU-hours.", "These runs were for 4 cuts of its faces together."]}}